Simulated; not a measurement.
{"formula": "PbBPO5", "space_group": "P3_121", "property": "Seebeck coefficient against doping and temperature", "of": {"carriers": "holes"}, "method": {"name": "Boltzmann equation at a constant relaxation time, on HSE06's bands with spin–orbit coupling, as our own script fitted them to its levels and r²SCAN's", "program": "The DFT code and BoltzTraP2 26.3.1", "known_error": "In our only tests with gaps over 1 eV in r²SCAN, on three oxides and TiCoSb, whose gaps reach 2.2 eV, it fell short of all 14 measured coefficients, typically by a third."}, "notes": ["BoltzTraP2 interpolated the bands from 85 k-points that symmetry leaves distinct, and misses further points near the edges by about 1 meV.", "Each mass is that of one parabolic band with as many holes and the same conductivity or Seebeck coefficient.", "The values without an axis are for grains of all orientations side by side.", "While one sign of carrier conducts, the coefficient depends on how the relaxation time changes with energy, and not on its length. The second set of values has scattering in proportion to the density of states, which in doped crystals missed measurements by more, nearly always falling short, and sometimes had the wrong sign.", "Doping only moves the Fermi level in the static crystal's bands, which is crude at 10²¹ per cm³. Phonon drag and polarons are left out, and whether the crystal can be so doped or so heated isn't calculated.", "The remaining notes are on the crystal's structure and ground state.", "The gap in r²SCAN is typically 20 to 30% too narrow, by our tests.", "With spin–orbit coupling a gap in r²SCAN is usually too narrow, so it needn't be nearer the real one than the gap without."], "caution": "Some of these results are doubtful; see the notes after them.", "structure": {"cell": {"a": 6.929, "c": 6.875}, "sites": [["Pb", "3a", 0.3897, 0, "1/3"], ["B", "3a", 0.902, 0, "1/3"], ["P", "3b", 0.4009, 0, "5/6"], ["O", "3b", 0.9564, 0, "5/6"], ["O", "6c", 0.1381, 0.5824, 0.3102], ["O", "6c", 0.1473, 0.3328, 0.0396]], "relaxed_in": "r²SCAN", "starting_structure": "a calculated one from the Materials Project"}, "values": {"net_doping_per_cm3": [1e+18, 1e+19, 1e+20, 1e+21], "seebeck_coefficient_microvolt_per_K": {"300 K": [725, 526, 328, 134], "600 K": [787, 589, 391, 194], "900 K": [829, 631, 432, 236]}, "seebeck_coefficient_with_scattering_by_density_of_states_microvolt_per_K": {"300 K": [686, 488, 291, 104], "600 K": [766, 568, 370, 178], "900 K": [820, 622, 424, 232]}, "seebeck_coefficient_by_axis_microvolt_per_K": {"a": {"300 K": [734, 536, 338, 146], "600 K": [804, 605, 407, 212], "900 K": [844, 646, 448, 251]}, "c": {"300 K": [719, 520, 322, 124], "600 K": [775, 576, 378, 180], "900 K": [815, 617, 418, 222]}}, "conductivity_over_relaxation_time_1e18_per_ohm_m_s": {"300 K": [0.0092, 0.092, 0.9, 7.7], "600 K": [0.0059, 0.059, 0.58, 5.2], "900 K": [0.0045, 0.045, 0.44, 4.1]}, "conductivity_over_relaxation_time_by_axis_1e18_per_ohm_m_s": {"a": {"300 K": [0.0054, 0.054, 0.54, 4.7], "600 K": [0.0039, 0.039, 0.38, 3.6], "900 K": [0.0032, 0.032, 0.32, 3.0]}, "c": {"300 K": [0.017, 0.17, 1.6, 14], "600 K": [0.0099, 0.098, 0.97, 8.5], "900 K": [0.0071, 0.07, 0.7, 6.4]}}, "fermi_level_below_the_valence_band_top_eV": {"300 K": [-0.17, -0.11, -0.05, 0.03], "600 K": [-0.38, -0.27, -0.15, -0.02], "900 K": [-0.62, -0.44, -0.26, -0.07]}, "conductivity_mass_in_electron_masses": {"300 K": [3.1, 3.1, 3.1, 3.7], "600 K": [4.8, 4.8, 4.9, 5.4], "900 K": [6.3, 6.3, 6.3, 6.8]}, "seebeck_mass_in_electron_masses": {"300 K": [6.0, 6.0, 5.9, 5.2], "600 K": [4.9, 4.9, 4.8, 4.6], "900 K": [4.5, 4.5, 4.5, 4.4]}, "highest_power_factor_over_relaxation_time_1e10_W_per_m_K2_s": {"300 K": 15, "600 K": 20, "900 K": 23}, "doping_at_that_power_factor_per_cm3": {"300 K": 5e+20, "600 K": 1e+21, "900 K": 1e+21}, "seebeck_coefficient_at_that_power_factor_microvolt_per_K": {"300 K": 188, "600 K": 194, "900 K": 236}, "gap_of_these_bands_eV": 5.47}, "ground_state": {"method": "r²SCAN", "program": "dft", "energy_above_hull_meV_per_atom": 0, "magnetic_order": "none"}, "notes_on_the_results": {"notes": ["The bands are r²SCAN's, corrected by a fit to HSE06's own levels at 36 k-points. Near the edges the fit misses a point that is left out of it by about 5 meV, on average.", "The bands have a gap of 5.47 eV, against a gap of 4.42 eV in r²SCAN with spin–orbit coupling.", "Within 0.3 eV of their top, the valence bands have maxima at a point near k = (0.17, 0.15, 0) (one valley), at H (2 valleys, 0.01 eV lower), at M (3 valleys, 0.11 eV lower), at L (3 valleys, 0.17 eV lower) and further off at other points. Here k is in the reciprocal axes of the conventional cell. Valleys with a barrier of under 15 meV between them count as one.", "The highest power factor is sought among the dopings of 10¹⁷ to 10²¹ per cm³ that give the coefficient the carriers' own sign, and leave the Fermi level within 0.5 eV of the gap. At 600 and 900 K it is still rising at one of those limits."]}, "run_times": {"this_property": ["r²SCAN+SOC single point with band energies, 6 runs (24 atoms, 48 k-points): from 18 s (bands at 5 k-points) to 60 s (bands at 51 k-points) on 16 vCPUs, summing to 3.4 min.", "Gaussian-process model of a hybrid's correction to the bands, 3 runs: 1 to 2 s each on 4 vCPUs (AMD EPYC), summing to 4 s.", "HSE06+SOC single point with band energies, 3 runs (24 atoms, 18 k-points, light settings): from 2.2 min (bands at 9 k-points) to 3.2 min (bands at 12 k-points) on 32 vCPUs (AMD EPYC), summing to 8.0 min.", "BoltzTraP2, band interpolation and Boltzmann transport (24 atoms, 24 bands, 85 irreducible k-points): 6 s on 4 vCPUs (AMD EPYC).", "BoltzTraP2, band interpolation and search for valleys (24 atoms, 24 bands, 85 irreducible k-points): 3 s on 4 vCPUs (AMD EPYC).", "Together these used 5.1 vCPU-hours."]}}